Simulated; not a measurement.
{"material": "amorphous Ge₀.₆Al₀.₄O₁.₁N₀.₄₇ on Si", "family": "amorphous insulators on silicon, germanium and other cubic channels", "design": {"channel": "Si", "host": "Ge", "guest": "Al", "share": 0.4, "nitrogen": 0.3}, "what": "one periodic stack of amorphous Ge₀.₆Al₀.₄O₁.₁N₀.₄₇ and Si(001), with two interfaces", "formula": "Al22Ge33N30O70Si88", "method": "A stack is periodic, with two abrupt interfaces on Si(001), and has no native oxide, interlayer, hydrogen or fixed charge. The insulator has just enough extra anions to take the electrons of the faces' cut bonds. The insulator was melted and quenched between the faces by the learned potential PET-MAD, with every mass set to 25 u, under restraints that keep the channel whole, its back bonds free of anions, the anions apart and the film unpolarised. Then r²SCAN relaxed it for up to about eight steps at one k-point, with the channel's inner planes held, and lined up the two sides by the potentials at their atoms. The insulator's edges are medians over 6 cells of the glass alone, which PET-MAD quenched and r²SCAN relaxed. They are from PBE0 with 1/ε∞ of exact exchange, in one snapshot of PET-MAD's zero-point and 300 K vibrations. The channel's edges are HSE06's at r²SCAN's lattice, with the valence edge raised as spin–orbit coupling raises r²SCAN's. The code is our DFT code, but for the channel's lattice and spin–orbit shift and the glass's ε∞, which are VASP's.", "check_against_measurements": {"summary": "This method failed its check, against internal photoemission from one group on 12 channels and photoemission from seven groups on silicon. Between channels, a change in the insulator's conduction edge over the channel's valence edge was 0.68 eV off (root mean square), where 0.5 was allowed and predicting no change gives 0.70. A change of insulator was 0.69 eV off for electrons, against 0.64, and 0.87 for holes, against 0.92. Without silica, both were about twice as far off as predicting no change. Against internal photoemission, the conduction edges of insulators other than silica lay 0.5 eV too low on silicon, on average, and 0.5 eV too high on germanium. Barriers for holes were 0.7 eV too high on average, and Al₂O₃'s and HfO₂'s on silicon 0.9 to 2.3 eV too high. Nine of the alloy channels weren't compared, SiGe among them. The channel's gap, which the barrier for electrons subtracts, is unchecked, as are the density, the permittivity and the bonds.", "properties": {}}, "caveats": ["The potential feels no long-range field, and it sets where the ions near the interface end up, and so the interface's dipole. Melting eight pairs again in r²SCAN moved their mean barriers by up to 0.7 eV, and the standard errors leave that out.", "A stack has a gap if r²SCAN gives it over 0.3 eV at its one k-point. The others are averaged in, and the mean is unsound if they are the majority.", "By our own rule, a cell is partly crystallised if its cations' strongest Bragg peak is over half a perfect crystal's. Glassy ones have 0.15 to 0.4 of it, and some lie between.", "The hybrid's gaps of these glasses can miss those of real films by about 2 eV either way. Silica's is 9.9 eV against a measured 8.9 (Afanas'ev and Stesmans, 2000)."], "this_stack": {"electron_barrier_ev": null, "hole_barrier_ev": null, "r2scan_gap_at_one_k_point_ev": 0.112}, "mean_of_all_stacks": {"electron_barrier_ev": null, "hole_barrier_ev": null, "percent_with_a_gap": 40.0}, "partly_crystallised": false, "strongest_bragg_peak_of_the_cations": 0.18, "mean_atom_of_the_channel_faces": {"bonds_to_insulator_anions": 2.062, "bonds_to_insulator_cations": 0.062, "bonds_along_the_face": 0.0, "share_with_under_four_bonds": 0.0}, "largest_force_left_ev_angstrom": 0.66, "quench_ps": 14.4, "structure_from_learned_potential": {"lattice_angstrom": [[10.88, 0.0, 0.0], [0.0, 10.88, 0.0], [0.0, 0.0, 33.038]], "sites_fractional": [["Si", 0.0113, 0.0393, 0.4162], ["Si", 0.2302, 0.2375, 0.4171], ["Si", 0.9701, 0.4671, 0.4073], ["Si", 0.2602, 0.7812, 0.4136], ["Si", 0.4769, 0.9826, 0.415], ["Si", 0.7563, 0.2792, 0.4123], ["Si", 0.5195, 0.5339, 0.4134], ["Si", 0.7278, 0.7427, 0.4157], ["Si", 0.1258, 0.3698, 0.3698], ["Si", 0.3724, 0.1293, 0.3736], ["Si", 0.1166, 0.8877, 0.3731], ["Si", 0.3697, 0.6336, 0.3721], ["Si", 0.6219, 0.3884, 0.3695], ["Si", 0.8716, 0.1378, 0.3709], ["Si", 0.6235, 0.8811, 0.3718], ["Si", 0.8684, 0.628, 0.3714], ["Si", 0.0009, 0.2499, 0.3283], ["Si", 0.2497, 0.0032, 0.3306], ["Si", 0.9994, 0.7527, 0.3315], ["Si", 0.2506, 0.5017, 0.3308], ["Si", 0.4989, 0.2522, 0.3312], ["Si", 0.7516, 0.0032, 0.3307], ["Si", 0.5003, 0.7526, 0.3301], ["Si", 0.7502, 0.5044, 0.3283], ["Si", 0.125, 0.125, 0.2881], ["Si", 0.375, 0.375, 0.2881], ["Si", 0.125, 0.625, 0.2881], ["Si", 0.375, 0.875, 0.2881], ["Si", 0.625, 0.125, 0.2881], ["Si", 0.875, 0.375, 0.2881], ["Si", 0.625, 0.625, 0.2881], ["Si", 0.875, 0.875, 0.2881], ["Si", 0.0, 0.0, 0.247], ["Si", 0.25, 0.25, 0.247], ["Si", 0.0, 0.5, 0.247], ["Si", 0.25, 0.75, 0.247], ["Si", 0.5, 0.0, 0.247], ["Si", 0.75, 0.25, 0.247], ["Si", 0.5, 0.5, 0.247], ["Si", 0.75, 0.75, 0.247], ["Si", 0.125, 0.375, 0.2058], ["Si", 0.375, 0.125, 0.2058], ["Si", 0.125, 0.875, 0.2058], ["Si", 0.375, 0.625, 0.2058], ["Si", 0.625, 0.375, 0.2058], ["Si", 0.875, 0.125, 0.2058], ["Si", 0.625, 0.875, 0.2058], ["Si", 0.875, 0.625, 0.2058], ["Si", 0.0, 0.25, 0.1647], ["Si", 0.25, 0.0, 0.1647], ["Si", 0.0, 0.75, 0.1647], ["Si", 0.25, 0.5, 0.1647], ["Si", 0.5, 0.25, 0.1647], ["Si", 0.75, 0.0, 0.1647], ["Si", 0.5, 0.75, 0.1647], ["Si", 0.75, 0.5, 0.1647], ["Si", 0.125, 0.125, 0.1235], ["Si", 0.375, 0.375, 0.1235], ["Si", 0.125, 0.625, 0.1235], ["Si", 0.375, 0.875, 0.1235], ["Si", 0.625, 0.125, 0.1235], ["Si", 0.875, 0.375, 0.1235], ["Si", 0.625, 0.625, 0.1235], ["Si", 0.875, 0.875, 0.1235], ["Si", 0.0005, 0.0037, 0.084], ["Si", 0.2526, 0.2482, 0.0844], ["Si", 0.9975, 0.5003, 0.0804], ["Si", 0.2526, 0.7513, 0.0803], ["Si", 0.5048, 0.9911, 0.0796], ["Si", 0.7492, 0.2497, 0.0819], ["Si", 0.5043, 0.4932, 0.0831], ["Si", 0.7571, 0.739, 0.0808], ["Si", 0.131, 0.3737, 0.0446], ["Si", 0.3685, 0.1201, 0.0428], ["Si", 0.1474, 0.91, 0.044], ["Si", 0.3839, 0.6189, 0.0431], ["Si", 0.6111, 0.3549, 0.0397], ["Si", 0.8827, 0.1322, 0.0431], ["Si", 0.6358, 0.8604, 0.0388], ["Si", 0.8652, 0.6036, 0.0334], ["Si", 0.0202, 0.247, 0.0007], ["Si", 0.2228, 0.0499, 0.995], ["Si", 0.9363, 0.7467, 0.984], ["Si", 0.2757, 0.4748, 0.0037], ["Si", 0.4668, 0.2503, 0.9945], ["Si", 0.7922, 0.9755, 0.0051], ["Si", 0.5291, 0.7067, 0.9984], ["Si", 0.7039, 0.4817, 0.9919], ["O", 0.9601, 0.3748, 0.5207], ["N", 0.2699, 0.5502, 0.5087], ["O", 0.8295, 0.907, 0.886], ["O", 0.9793, 0.7298, 0.8773], ["N", 0.4255, 0.5267, 0.604], ["N", 0.4942, 0.3912, 0.5291], ["Ge", 0.5011, 0.2509, 0.5611], ["O", 0.4974, 0.5498, 0.8312], ["O", 0.738, 0.8086, 0.7587], ["Ge", 0.4391, 0.0552, 0.7138], ["O", 0.0515, 0.2566, 0.7377], ["O", 0.6127, 0.6174, 0.714], ["N", 0.0454, 0.0079, 0.749], ["O", 0.6126, 0.6253, 0.554], ["N", 0.298, 0.9773, 0.9585], ["O", 0.0052, 0.526, 0.9192], ["O", 0.7484, 0.5197, 0.4908], ["Ge", 0.8127, 0.4566, 0.6121], ["N", 0.4702, 0.0219, 0.6594], ["Ge", 0.0982, 0.5258, 0.6356], ["O", 0.9428, 0.9949, 0.4569], ["O", 0.6977, 0.1444, 0.6775], ["N", 0.5071, 0.1891, 0.9478], ["Ge", 0.1374, 0.3408, 0.7753], ["N", 0.252, 0.3823, 0.7353], ["O", 0.2258, 0.4063, 0.6504], ["Ge", 0.7362, 0.725, 0.709], ["N", 0.5902, 0.9677, 0.8193], ["O", 0.7183, 0.5852, 0.7882], ["O", 0.4638, 0.7875, 0.9652], ["Ge", 0.7987, 0.7147, 0.8096], ["Al", 0.6567, 0.9852, 0.6613], ["Al", 0.8917, 0.4151, 0.9286], ["Al", 0.1941, 0.7561, 0.6941], ["O", 0.1237, 0.1341, 0.4283], ["N", 0.2825, 0.9611, 0.6118], ["N", 0.4856, 0.3992, 0.6807], ["O", 0.4394, 0.905, 0.8955], ["O", 0.7553, 0.4106, 0.5624], ["Ge", 0.5931, 0.881, 0.773], ["Al", 0.5092, 0.3845, 0.8238], ["Ge", 0.2464, 0.2448, 0.8563], ["N", 0.2048, 0.1597, 0.674], ["O", 0.8989, 0.3836, 0.8746], ["Al", 0.1034, 0.6019, 0.7847], ["O", 0.1001, 0.4535, 0.8164], ["O", 0.9142, 0.8822, 0.0049], ["O", 0.1158, 0.6376, 0.672], ["Ge", 0.4191, 0.3578, 0.7301], ["O", 0.6559, 0.1925, 0.4346], ["O", 0.5634, 0.4, 0.8879], ["N", 0.5036, 0.4332, 0.7683], ["O", 0.3717, 0.3664, 0.9888], ["O", 0.1189, 0.2942, 0.8865], ["O", 0.7151, 0.8435, 0.6765], ["Al", 0.8253, 0.7384, 0.898], ["Ge", 0.7416, 0.1846, 0.6205], ["O", 0.1994, 0.7402, 0.4551], ["O", 0.6185, 0.6429, 0.4242], ["Ge", 0.8685, 0.0051, 0.5785], ["O", 0.8584, 0.9209, 0.5334], ["O", 0.8251, 0.3115, 0.6369], ["O", 0.4638, 0.4776, 0.4532], ["O", 0.9137, 0.1715, 0.8161], ["Ge", 0.0462, 0.0953, 0.7984], ["N", 0.1833, 0.7503, 0.7535], ["O", 0.2426, 0.7487, 0.915], ["N", 0.1788, 0.2024, 0.8072], ["Ge", 0.1271, 0.8703, 0.6093], ["Al", 0.3971, 0.0594, 0.9193], ["O", 0.5703, 0.9729, 0.7303], ["Ge", 0.0598, 0.8552, 0.775], ["O", 0.2646, 0.6289, 0.813], ["N", 0.0272, 0.5394, 0.448], ["O", 0.8723, 0.6413, 0.7041], ["O", 0.2922, 0.3013, 0.455], ["O", 0.5221, 0.1262, 0.5278], ["N", 0.6874, 0.5459, 0.6354], ["O", 0.7321, 0.2345, 0.5042], ["O", 0.5216, 0.0176, 0.4595], ["Ge", 0.6312, 0.12, 0.4849], ["N", 0.7119, 0.1665, 0.884], ["Ge", 0.9089, 0.4909, 0.4847], ["Al", 0.439, 0.951, 0.8451], ["Al", 0.1345, 0.6198, 0.4821], ["O", 0.7562, 0.0243, 0.9609], ["O", 0.2197, 0.5428, 0.9663], ["Al", 0.3138, 0.5272, 0.5634], ["N", 0.5993, 0.586, 0.9723], ["O", 0.0762, 0.7478, 0.9655], ["N", 0.9694, 0.4959, 0.6013], ["Al", 0.0975, 0.1338, 0.9179], ["Ge", 0.153, 0.3155, 0.6938], ["O", 0.3444, 0.7731, 0.6779], ["O", 0.934, 0.1503, 0.9044], ["N", 0.2218, 0.4205, 0.5302], ["Ge", 0.9117, 0.4837, 0.7138], ["N", 0.371, 0.2498, 0.6024], ["Ge", 0.3231, 0.1132, 0.631], ["N", 0.489, 0.7454, 0.7753], ["O", 0.7052, 0.636, 0.888], ["O", 0.7774, 0.8078, 0.4566], ["O", 0.444, 0.6159, 0.9004], ["Ge", 0.5563, 0.5867, 0.7783], ["O", 0.0199, 0.4137, 0.6779], ["O", 0.1192, 0.8952, 0.6789], ["Ge", 0.6077, 0.1236, 0.8408], ["O", 0.3525, 0.3663, 0.8451], ["O", 0.9472, 0.3305, 0.9691], ["Ge", 0.3909, 0.3974, 0.6338], ["Ge", 0.6383, 0.4772, 0.683], ["Al", 0.4015, 0.764, 0.9186], ["O", 0.4593, 0.1987, 0.7357], ["N", 0.7247, 0.4056, 0.9444], ["Ge", 0.0017, 0.89, 0.8722], ["Al", 0.0644, 0.4854, 0.553], ["Al", 0.8706, 0.2309, 0.8625], ["O", 0.834, 0.729, 0.9502], ["N", 0.864, 0.3752, 0.4316], ["Al", 0.5606, 0.6301, 0.6042], ["N", 0.0466, 0.9404, 0.8225], ["O", 0.3713, 0.878, 0.4221], ["Al", 0.3436, 0.5462, 0.8563], ["Al", 0.1735, 0.8702, 0.9412], ["O", 0.0124, 0.6021, 0.5191], ["O", 0.2614, 0.1309, 0.895], ["N", 0.742, 0.0181, 0.6141], ["N", 0.0741, 0.965, 0.9124], ["O", 0.023, 0.4984, 0.7516], ["Ge", 0.6251, 0.2782, 0.9197], ["O", 0.612, 0.2564, 0.6], ["N", 0.1188, 0.1519, 0.9753], ["Ge", 0.6382, 0.4872, 0.5297], ["O", 0.1761, 0.5706, 0.5887], ["O", 0.3017, 0.991, 0.7316], ["O", 0.6053, 0.2586, 0.8145], ["Al", 0.3598, 0.4109, 0.489], ["O", 0.973, 0.7138, 0.7868], ["Al", 0.837, 0.2849, 0.5376], ["Ge", 0.3242, 0.7612, 0.7865], ["Al", 0.8102, 0.046, 0.913], ["Ge", 0.5964, 0.5503, 0.9143], ["Ge", 0.1572, 0.0282, 0.7069], ["Ge", 0.8024, 0.9524, 0.4834], ["Ge", 0.4009, 0.8664, 0.6393], ["Al", 0.065, 0.4453, 0.8725], ["O", 0.8668, 0.1706, 0.5725], ["O", 0.4578, 0.1086, 0.8638], ["O", 0.2023, 0.5339, 0.883], ["N", 0.7642, 0.3981, 0.7121], ["O", 0.0148, 0.9889, 0.5994], ["O", 0.5175, 0.7835, 0.6163], ["Al", 0.1438, 0.6165, 0.9271], ["O", 0.3204, 0.8903, 0.8174], ["Ge", 0.7588, 0.224, 0.7243]]}, "structure_after_r2scan": {"lattice_angstrom": [[10.88, 0.0, 0.0], [0.0, 10.88, 0.0], [0.0, 0.0, 33.038]], "sites_fractional": [["Si", 0.0129, 0.0372, 0.4166], ["Si", 0.2322, 0.2333, 0.4154], ["Si", 0.961, 0.469, 0.4067], ["Si", 0.2659, 0.7783, 0.4134], ["Si", 0.477, 0.9845, 0.4154], ["Si", 0.7568, 0.2727, 0.4101], ["Si", 0.5292, 0.5353, 0.4109], ["Si", 0.7323, 0.7475, 0.4141], ["Si", 0.1259, 0.3737, 0.3712], ["Si", 0.3735, 0.1278, 0.3727], ["Si", 0.1179, 0.8847, 0.3739], ["Si", 0.3728, 0.6318, 0.3717], ["Si", 0.6224, 0.386, 0.368], ["Si", 0.8754, 0.1322, 0.3701], ["Si", 0.6236, 0.8846, 0.3716], ["Si", 0.8682, 0.6326, 0.3697], ["Si", 0.0026, 0.2514, 0.3292], ["Si", 0.2491, 0.0018, 0.331], ["Si", 0.0014, 0.7536, 0.3308], ["Si", 0.251, 0.5014, 0.3307], ["Si", 0.4985, 0.2511, 0.3304], ["Si", 0.7522, 0.0028, 0.3301], ["Si", 0.5018, 0.7533, 0.3303], ["Si", 0.751, 0.5045, 0.3282], ["Si", 0.125, 0.125, 0.2881], ["Si", 0.375, 0.375, 0.2881], ["Si", 0.125, 0.625, 0.2881], ["Si", 0.375, 0.875, 0.2881], ["Si", 0.625, 0.125, 0.2881], ["Si", 0.875, 0.375, 0.2881], ["Si", 0.625, 0.625, 0.2881], ["Si", 0.875, 0.875, 0.2881], ["Si", 0.0, 0.0, 0.247], ["Si", 0.25, 0.25, 0.247], ["Si", 0.0, 0.5, 0.247], ["Si", 0.25, 0.75, 0.247], ["Si", 0.5, 0.0, 0.247], ["Si", 0.75, 0.25, 0.247], ["Si", 0.5, 0.5, 0.247], ["Si", 0.75, 0.75, 0.247], ["Si", 0.125, 0.375, 0.2058], ["Si", 0.375, 0.125, 0.2058], ["Si", 0.125, 0.875, 0.2058], ["Si", 0.375, 0.625, 0.2058], ["Si", 0.625, 0.375, 0.2058], ["Si", 0.875, 0.125, 0.2058], ["Si", 0.625, 0.875, 0.2058], ["Si", 0.875, 0.625, 0.2058], ["Si", 0.0, 0.25, 0.1647], ["Si", 0.25, 0.0, 0.1647], ["Si", 0.0, 0.75, 0.1647], ["Si", 0.25, 0.5, 0.1647], ["Si", 0.5, 0.25, 0.1647], ["Si", 0.75, 0.0, 0.1647], ["Si", 0.5, 0.75, 0.1647], ["Si", 0.75, 0.5, 0.1647], ["Si", 0.125, 0.125, 0.1235], ["Si", 0.375, 0.375, 0.1235], ["Si", 0.125, 0.625, 0.1235], ["Si", 0.375, 0.875, 0.1235], ["Si", 0.625, 0.125, 0.1235], ["Si", 0.875, 0.375, 0.1235], ["Si", 0.625, 0.625, 0.1235], ["Si", 0.875, 0.875, 0.1235], ["Si", 0.9997, 0.0036, 0.0842], ["Si", 0.2529, 0.248, 0.0842], ["Si", 0.9993, 0.4985, 0.0806], ["Si", 0.2534, 0.7491, 0.0804], ["Si", 0.5066, 0.9893, 0.08], ["Si", 0.7502, 0.2481, 0.0822], ["Si", 0.5036, 0.493, 0.0827], ["Si", 0.7573, 0.7378, 0.0808], ["Si", 0.1311, 0.3723, 0.0437], ["Si", 0.3692, 0.1166, 0.0433], ["Si", 0.1454, 0.9067, 0.0443], ["Si", 0.3829, 0.6182, 0.0419], ["Si", 0.6114, 0.3514, 0.0398], ["Si", 0.8827, 0.1311, 0.0429], ["Si", 0.6366, 0.8594, 0.0385], ["Si", 0.8649, 0.5994, 0.0339], ["Si", 0.0197, 0.2447, 0.0007], ["Si", 0.2229, 0.0465, 0.9955], ["Si", 0.9376, 0.7415, 0.985], ["Si", 0.278, 0.4706, 0.0034], ["Si", 0.4674, 0.2467, 0.995], ["Si", 0.7956, 0.9715, 0.006], ["Si", 0.5303, 0.7068, 0.9987], ["Si", 0.7043, 0.4796, 0.993], ["O", 0.9531, 0.3862, 0.5198], ["N", 0.2465, 0.5007, 0.5001], ["O", 0.8323, 0.9015, 0.8862], ["O", 0.9803, 0.7227, 0.8785], ["N", 0.4299, 0.516, 0.6075], ["N", 0.4747, 0.3901, 0.5322], ["Ge", 0.4963, 0.2408, 0.5631], ["O", 0.4983, 0.5457, 0.8326], ["O", 0.7427, 0.8035, 0.7575], ["Ge", 0.4442, 0.0475, 0.7137], ["O", 0.0539, 0.2538, 0.7389], ["O", 0.6191, 0.6146, 0.7131], ["N", 0.0513, 0.0007, 0.7501], ["O", 0.5994, 0.6183, 0.5541], ["N", 0.2986, 0.9739, 0.959], ["O", 0.006, 0.5204, 0.9197], ["O", 0.7408, 0.5264, 0.4911], ["Ge", 0.8138, 0.4554, 0.6121], ["N", 0.4733, 0.0153, 0.6591], ["Ge", 0.106, 0.5109, 0.6358], ["O", 0.9453, 0.9969, 0.4581], ["O", 0.6958, 0.1432, 0.6777], ["N", 0.5084, 0.1849, 0.948], ["Ge", 0.1445, 0.3299, 0.7775], ["N", 0.2584, 0.3713, 0.7373], ["O", 0.2327, 0.3958, 0.6531], ["Ge", 0.7411, 0.7227, 0.7079], ["N", 0.5914, 0.9603, 0.8191], ["O", 0.722, 0.5809, 0.7895], ["O", 0.4702, 0.7867, 0.964], ["Ge", 0.8032, 0.7116, 0.81], ["Al", 0.6596, 0.9784, 0.659], ["Al", 0.8909, 0.4122, 0.9288], ["Al", 0.1997, 0.7482, 0.6941], ["O", 0.1243, 0.1339, 0.4279], ["N", 0.2814, 0.9532, 0.6124], ["N", 0.4921, 0.3922, 0.6837], ["O", 0.4384, 0.8996, 0.8953], ["O", 0.7546, 0.4125, 0.562], ["Ge", 0.5968, 0.873, 0.773], ["Al", 0.5167, 0.3784, 0.8279], ["Ge", 0.2509, 0.2382, 0.8577], ["N", 0.2042, 0.1517, 0.6748], ["O", 0.9007, 0.3774, 0.8748], ["Al", 0.1078, 0.5936, 0.7848], ["O", 0.1006, 0.445, 0.8161], ["O", 0.9187, 0.8794, 0.0047], ["O", 0.1293, 0.6299, 0.6689], ["Ge", 0.4264, 0.3503, 0.7334], ["O", 0.662, 0.1855, 0.4343], ["O", 0.5677, 0.3917, 0.8861], ["N", 0.5142, 0.4251, 0.7706], ["O", 0.3745, 0.3631, 0.9881], ["O", 0.1221, 0.2892, 0.8866], ["O", 0.7238, 0.84, 0.6743], ["Al", 0.826, 0.7337, 0.899], ["Ge", 0.7315, 0.1863, 0.6245], ["O", 0.2125, 0.7293, 0.4558], ["O", 0.6274, 0.643, 0.4221], ["Ge", 0.8748, 0.0109, 0.576], ["O", 0.8578, 0.9111, 0.534], ["O", 0.8351, 0.3044, 0.6318], ["O", 0.4833, 0.4804, 0.4531], ["O", 0.9185, 0.1669, 0.8161], ["Ge", 0.0503, 0.0865, 0.7999], ["N", 0.1867, 0.7423, 0.7533], ["O", 0.2444, 0.7431, 0.9158], ["N", 0.1842, 0.1922, 0.8086], ["Ge", 0.1252, 0.865, 0.609], ["Al", 0.3996, 0.0539, 0.9204], ["O", 0.5744, 0.964, 0.73], ["Ge", 0.064, 0.8476, 0.776], ["O", 0.268, 0.6209, 0.8127], ["N", 0.0085, 0.5513, 0.447], ["O", 0.8773, 0.6383, 0.7017], ["O", 0.302, 0.2892, 0.4543], ["O", 0.5219, 0.1211, 0.5294], ["N", 0.6887, 0.5402, 0.6355], ["O", 0.7062, 0.2554, 0.5052], ["O", 0.5174, 0.0236, 0.4602], ["Ge", 0.6346, 0.1176, 0.485], ["N", 0.7154, 0.1599, 0.8843], ["Ge", 0.9016, 0.5073, 0.4864], ["Al", 0.4395, 0.9466, 0.8452], ["Al", 0.1249, 0.6194, 0.4786], ["O", 0.7605, 0.0192, 0.9613], ["O", 0.2211, 0.5342, 0.9652], ["Al", 0.3407, 0.4787, 0.5638], ["N", 0.6015, 0.5847, 0.9734], ["O", 0.0774, 0.7408, 0.966], ["N", 0.9697, 0.5022, 0.6025], ["Al", 0.1007, 0.1272, 0.9189], ["Ge", 0.157, 0.307, 0.696], ["O", 0.3512, 0.7679, 0.6791], ["O", 0.9383, 0.1433, 0.9041], ["N", 0.2053, 0.4272, 0.5279], ["Ge", 0.9174, 0.4822, 0.7132], ["N", 0.3677, 0.2454, 0.6033], ["Ge", 0.3184, 0.1064, 0.6318], ["N", 0.4924, 0.7374, 0.775], ["O", 0.7039, 0.6346, 0.8883], ["O", 0.7806, 0.8088, 0.4561], ["O", 0.445, 0.6071, 0.9018], ["Ge", 0.5596, 0.5803, 0.7816], ["O", 0.0259, 0.4072, 0.6773], ["O", 0.1227, 0.8862, 0.6794], ["Ge", 0.6114, 0.1155, 0.8411], ["O", 0.3547, 0.3612, 0.8458], ["O", 0.9416, 0.3231, 0.9686], ["Ge", 0.3973, 0.389, 0.6382], ["Ge", 0.6424, 0.4743, 0.684], ["Al", 0.4032, 0.7579, 0.9187], ["O", 0.4664, 0.1902, 0.7359], ["N", 0.7211, 0.4076, 0.9433], ["Ge", 0.0041, 0.8821, 0.8735], ["Al", 0.0521, 0.4901, 0.554], ["Al", 0.8738, 0.2246, 0.8628], ["O", 0.8349, 0.7255, 0.9511], ["N", 0.8601, 0.372, 0.4286], ["Al", 0.5594, 0.6242, 0.6058], ["N", 0.0459, 0.9319, 0.8233], ["O", 0.3734, 0.878, 0.4223], ["Al", 0.3445, 0.5403, 0.8573], ["Al", 0.1761, 0.8638, 0.9428], ["O", 0.0146, 0.6109, 0.5196], ["O", 0.2646, 0.126, 0.8964], ["N", 0.7457, 0.0261, 0.612], ["N", 0.0783, 0.9583, 0.9129], ["O", 0.0279, 0.4972, 0.7502], ["Ge", 0.6267, 0.2722, 0.9197], ["O", 0.6088, 0.2624, 0.6011], ["N", 0.1204, 0.1499, 0.9759], ["Ge", 0.635, 0.4829, 0.5304], ["O", 0.1894, 0.5308, 0.5858], ["O", 0.3067, 0.9841, 0.7316], ["O", 0.608, 0.2506, 0.8147], ["Al", 0.3841, 0.3973, 0.4818], ["O", 0.9773, 0.7065, 0.7877], ["Al", 0.8325, 0.2853, 0.5344], ["Ge", 0.3276, 0.7537, 0.7863], ["Al", 0.8144, 0.0402, 0.9136], ["Ge", 0.6005, 0.5447, 0.9159], ["Ge", 0.1606, 0.0188, 0.7078], ["Ge", 0.8056, 0.9512, 0.4844], ["Ge", 0.4023, 0.8606, 0.6397], ["Al", 0.0658, 0.4392, 0.8732], ["O", 0.8876, 0.1635, 0.5602], ["O", 0.4607, 0.1035, 0.8638], ["O", 0.2012, 0.5306, 0.8825], ["N", 0.7722, 0.3927, 0.7104], ["O", 0.0129, 0.9841, 0.6019], ["O", 0.5196, 0.7786, 0.6165], ["Al", 0.1441, 0.6117, 0.9274], ["O", 0.3228, 0.8832, 0.817], ["Ge", 0.7594, 0.2234, 0.7261]]}, "definitions": "The barrier for holes is the channel's valence edge less the insulator's, and that for electrons is the insulator's conduction edge less the channel's. By our own rule, the glass's valence edge passes over one filled level for every 20 anions, which in oxides usually puts it 0.2 to 0.7 eV under the highest, and with nitrogen can put it further. Its conduction edge passes over up to as many empty levels that are spread over fewer than ten atoms.", "notes_on_the_results": {"why_null": "Most of this design's stacks have no gap, so charge can cross their interfaces and pin the line-up. The mean barriers are left null, as are those of each stack with no gap."}, "run_times": ["r²SCAN and HSE06 on the channel's crystal in our DFT code (8 atoms): 26 s on 16 vCPUs (Intel Xeon).", "melt, quench and vibrations of the glass with PET-MAD, 6 runs (123 atoms): 1,290 to 2,899 s each on 4 vCPUs (AMD EPYC, Intel Xeon).", "r²SCAN relaxation of the glass in our DFT code, 6 runs (123 atoms): 88 to 394 s each on 16 vCPUs (AMD EPYC, Intel Xeon).", "levels of the glass in our DFT code, once with HSE06 and twice with dielectric-dependent PBE0, 6 runs (123 atoms): 463 to 954 s each on 16 vCPUs (AMD EPYC, Intel Xeon).", "melt and quench of the insulator on the channel with PET-MAD, 10 runs (243 atoms): 631 to 1,514 s each on 16 vCPUs (AMD EPYC, Intel Xeon).", "r²SCAN relaxation of the stack in our DFT code, 10 runs (243 atoms): 106 to 282 s each on 16 vCPUs (AMD EPYC)."]}